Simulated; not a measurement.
{"series": "A free film of a compound in the phase α (corundum, R-3c) with (11-20) faces, 6 layers of cations thick, at its crystal's own lattice, with 2 × (HF taken up) on each face of the cell", "what_changes": "the compound", "about": "These values are gathered from the members' own records, and the series may have further members that aren't given here. A pair of members is compared in the methods that have both. The methods disagree on it if two put it in opposite orders, each by more than any stated margin, and it's otherwise too close to tell if one is within that margin. Signs are counted likewise. A percentage is null where the mean size is within the margin. Agreement between methods doesn't show that they're right.", "quantities": [{"quantity": "the mean surface energy of its two faces, against free HF at 0 K, in J/m²", "methods_and_checks": ["Single points, in VASP unless another code is named, on r²SCAN+rVV10 structures that the learned potential PET-MAD searched, at 0 K with static nuclei. One-shot HSE06 is HSE06's energy and levels on r²SCAN+rVV10's orbitals, without self-consistency. It hasn't been checked against measurements. A search with twice the effort, from another seed, found a lower form, by over 0.02 J/m², in 3 of 34 films with an ending or moved ions that keep their phase. The largest gain was 0.09 J/m², or 8% of their mean surface energy. The records give the forms so found, but a film with no such start may have missed as much."], "members": [{"member": "Al2O3", "r²SCAN+rVV10": 0.067, "r²SCAN": -0.072, "PBEsol": -0.022, "LDA": -0.127, "one-shot HSE06": -0.03}, {"member": "Ga2O3", "r²SCAN+rVV10": 0.112, "r²SCAN": -0.046, "PBEsol": -0.034, "LDA": -0.102, "one-shot HSE06": -0.039}], "agreement": {"margin": 0.02, "all methods": {"on_each_member's_sign": {"agree": 0, "disagree": 2}, "on_each_pair's_order": {"agree": 0, "disagree": 0, "too_close_to_tell": 1}}, "r²SCAN against r²SCAN+rVV10": {"on_each_member's_sign": {"agree": 0, "disagree": 2}, "on_each_pair's_order": {"agree": 1, "disagree": 0}, "mean_difference": -0.149, "mean_absolute_difference_as_percent_of_the_mean_size": 165.9, "mean_absolute_difference_in_changes_between_members_as_percent_of_their_mean_size": 42.2}, "PBEsol against r²SCAN+rVV10": {"on_each_member's_sign": {"agree": 0, "disagree": 2}, "on_each_pair's_order": {"agree": 0, "disagree": 0, "too_close_to_tell": 1}, "mean_difference": -0.118, "mean_absolute_difference_as_percent_of_the_mean_size": 131.3, "mean_absolute_difference_in_changes_between_members_as_percent_of_their_mean_size": 126.7}, "LDA against r²SCAN+rVV10": {"on_each_member's_sign": {"agree": 0, "disagree": 2}, "on_each_pair's_order": {"agree": 1, "disagree": 0}, "mean_difference": -0.204, "mean_absolute_difference_as_percent_of_the_mean_size": 227.9, "mean_absolute_difference_in_changes_between_members_as_percent_of_their_mean_size": 44.4}, "one-shot HSE06 against r²SCAN+rVV10": {"on_each_member's_sign": {"agree": 0, "disagree": 2}, "on_each_pair's_order": {"agree": 0, "disagree": 0, "too_close_to_tell": 1}, "mean_difference": -0.124, "mean_absolute_difference_as_percent_of_the_mean_size": 138.5, "mean_absolute_difference_in_changes_between_members_as_percent_of_their_mean_size": 120.0}}}, {"quantity": "the film's energy over the compound's usual crystal, against free HF at 0 K, in meV per cation", "methods_and_checks": ["Single points, in VASP unless another code is named, on r²SCAN+rVV10 structures that the learned potential PET-MAD searched, at 0 K with static nuclei. One-shot HSE06 is HSE06's energy and levels on r²SCAN+rVV10's orbitals, without self-consistency. It hasn't been checked against measurements. A search with twice the effort, from another seed, found a lower form, by over 0.02 J/m², in 3 of 34 films with an ending or moved ions that keep their phase. The largest gain was 0.09 J/m², or 8% of their mean surface energy. The records give the forms so found, but a film with no such start may have missed as much."], "members": [{"member": "Al2O3", "r²SCAN+rVV10": 12.5, "r²SCAN": -13.2, "PBEsol": -4.0, "LDA": -23.4, "one-shot HSE06": -5.6}, {"member": "Ga2O3", "r²SCAN+rVV10": 21.3, "r²SCAN": 19.4, "PBEsol": 17.9, "LDA": -26.7, "one-shot HSE06": 64.5}], "agreement": {"margin": 3.0, "all methods": {"on_each_member's_sign": {"agree": 0, "disagree": 2}, "on_each_pair's_order": {"agree": 0, "disagree": 1}}, "r²SCAN against r²SCAN+rVV10": {"on_each_member's_sign": {"agree": 1, "disagree": 1}, "on_each_pair's_order": {"agree": 1, "disagree": 0}, "mean_difference": -13.8, "mean_absolute_difference_as_percent_of_the_mean_size": 81.7, "mean_absolute_difference_in_changes_between_members_as_percent_of_their_mean_size": 270.5}, "PBEsol against r²SCAN+rVV10": {"on_each_member's_sign": {"agree": 1, "disagree": 1}, "on_each_pair's_order": {"agree": 1, "disagree": 0}, "mean_difference": -9.95, "mean_absolute_difference_as_percent_of_the_mean_size": 58.9, "mean_absolute_difference_in_changes_between_members_as_percent_of_their_mean_size": 148.9}, "LDA against r²SCAN+rVV10": {"on_each_member's_sign": {"agree": 0, "disagree": 2}, "on_each_pair's_order": {"agree": 0, "disagree": 1}, "mean_difference": -42.0, "mean_absolute_difference_as_percent_of_the_mean_size": 248.2, "mean_absolute_difference_in_changes_between_members_as_percent_of_their_mean_size": 137.5}, "one-shot HSE06 against r²SCAN+rVV10": {"on_each_member's_sign": {"agree": 1, "disagree": 1}, "on_each_pair's_order": {"agree": 1, "disagree": 0}, "mean_difference": 12.6, "mean_absolute_difference_as_percent_of_the_mean_size": 181.4, "mean_absolute_difference_in_changes_between_members_as_percent_of_their_mean_size": 696.6}}}, {"quantity": "the film's gap, in eV", "methods_and_checks": ["Single points, in VASP unless another code is named, on r²SCAN+rVV10 structures that the learned potential PET-MAD searched, at 0 K with static nuclei. One-shot HSE06 is HSE06's energy and levels on r²SCAN+rVV10's orbitals, without self-consistency. The crystals' ionisation energies in HSE06, one-shot or self-consistent, against 9 from photoemission on oxides and GaN: 7% off on average (our mark is 10%), and 3 are too large in size; the changes between them are 71% off (mark 50%), and 24 of 27 go the right way. This missed our marks. A search with twice the effort, from another seed, found a lower form, by over 0.02 J/m², in 3 of 34 films with an ending or moved ions that keep their phase. The largest gain was 0.09 J/m², or 8% of their mean surface energy. The records give the forms so found, but a film with no such start may have missed as much. With hydrogen on the faces, the levels depend on which of several nearly tied arrangements is lowest. In 33 of our first 94 watered films with several forms, those within 0.1 eV of each other differed by over 0.5 eV in the vacuum's step, and by up to 1.9 eV, or 30% of an ionisation energy. One-shot gaps are wider than self-consistent ones by 10% in TiO2, 32% in CeO2, and within 5% of them in our other compounds that had both."], "members": [{"member": "Al2O3", "r²SCAN+rVV10": 5.91, "one-shot HSE06": 7.0}, {"member": "Ga2O3", "r²SCAN+rVV10": 3.52, "one-shot HSE06": 4.67}], "agreement": {"margin": 0.05, "one-shot HSE06 against r²SCAN+rVV10": {"on_each_member's_sign": {"agree": 2, "disagree": 0}, "on_each_pair's_order": {"agree": 1, "disagree": 0}, "mean_difference": 1.12, "mean_absolute_difference_as_percent_of_the_mean_size": 23.8, "mean_absolute_difference_in_changes_between_members_as_percent_of_their_mean_size": 2.5}}}, {"quantity": "the crystal's ionisation energy through the film's faces, as their mean, in eV", "methods_and_checks": ["Single points, in VASP unless another code is named, on r²SCAN+rVV10 structures that the learned potential PET-MAD searched, at 0 K with static nuclei. One-shot HSE06 is HSE06's energy and levels on r²SCAN+rVV10's orbitals, without self-consistency. The crystals' ionisation energies in HSE06, one-shot or self-consistent, against 9 from photoemission on oxides and GaN: 7% off on average (our mark is 10%), and 3 are too large in size; the changes between them are 71% off (mark 50%), and 24 of 27 go the right way. This missed our marks. A search with twice the effort, from another seed, found a lower form, by over 0.02 J/m², in 3 of 34 films with an ending or moved ions that keep their phase. The largest gain was 0.09 J/m², or 8% of their mean surface energy. The records give the forms so found, but a film with no such start may have missed as much. With hydrogen on the faces, the levels depend on which of several nearly tied arrangements is lowest. In 33 of our first 94 watered films with several forms, those within 0.1 eV of each other differed by over 0.5 eV in the vacuum's step, and by up to 1.9 eV, or 30% of an ionisation energy. One-shot gaps are wider than self-consistent ones by 10% in TiO2, 32% in CeO2, and within 5% of them in our other compounds that had both."], "members": [{"member": "Al2O3", "r²SCAN+rVV10": 8.07, "one-shot HSE06": 8.88}, {"member": "Ga2O3", "r²SCAN+rVV10": 8.16, "one-shot HSE06": 8.94}], "agreement": {"margin": 0.05, "one-shot HSE06 against r²SCAN+rVV10": {"on_each_member's_sign": {"agree": 2, "disagree": 0}, "on_each_pair's_order": {"agree": 1, "disagree": 0}, "mean_difference": 0.795, "mean_absolute_difference_as_percent_of_the_mean_size": 9.8, "mean_absolute_difference_in_changes_between_members_as_percent_of_their_mean_size": 33.3}}}, {"quantity": "the energy of the change from the bare film, against free HF at 0 K, in eV for each (HF taken up)", "methods_and_checks": ["Single points, in VASP unless another code is named, on r²SCAN+rVV10 structures that the learned potential PET-MAD searched, at 0 K with static nuclei. One-shot HSE06 is HSE06's energy and levels on r²SCAN+rVV10's orbitals, without self-consistency. It hasn't been checked against measurements. A search with twice the effort, from another seed, found a lower form, by over 0.02 J/m², in 3 of 34 films with an ending or moved ions that keep their phase. The largest gain was 0.09 J/m², or 8% of their mean surface energy. The records give the forms so found, but a film with no such start may have missed as much."], "members": [{"member": "Al2O3", "r²SCAN+rVV10": -2.735, "r²SCAN": -2.62, "PBEsol": -2.416, "LDA": -2.807, "one-shot HSE06": -2.393}, {"member": "Ga2O3", "r²SCAN+rVV10": -2.167, "r²SCAN": -2.019, "PBEsol": -1.801, "LDA": -2.251, "one-shot HSE06": -1.765}], "agreement": {"margin": 0.03, "all methods": {"on_each_member's_sign": {"agree": 2, "disagree": 0}, "on_each_pair's_order": {"agree": 1, "disagree": 0}}, "r²SCAN against r²SCAN+rVV10": {"on_each_member's_sign": {"agree": 2, "disagree": 0}, "on_each_pair's_order": {"agree": 1, "disagree": 0}, "mean_difference": 0.131, "mean_absolute_difference_as_percent_of_the_mean_size": 5.4, "mean_absolute_difference_in_changes_between_members_as_percent_of_their_mean_size": 5.8}, "PBEsol against r²SCAN+rVV10": {"on_each_member's_sign": {"agree": 2, "disagree": 0}, "on_each_pair's_order": {"agree": 1, "disagree": 0}, "mean_difference": 0.342, "mean_absolute_difference_as_percent_of_the_mean_size": 14.0, "mean_absolute_difference_in_changes_between_members_as_percent_of_their_mean_size": 8.3}, "LDA against r²SCAN+rVV10": {"on_each_member's_sign": {"agree": 2, "disagree": 0}, "on_each_pair's_order": {"agree": 1, "disagree": 0}, "mean_difference": -0.078, "mean_absolute_difference_as_percent_of_the_mean_size": 3.2, "mean_absolute_difference_in_changes_between_members_as_percent_of_their_mean_size": 2.1}, "one-shot HSE06 against r²SCAN+rVV10": {"on_each_member's_sign": {"agree": 2, "disagree": 0}, "on_each_pair's_order": {"agree": 1, "disagree": 0}, "mean_difference": 0.372, "mean_absolute_difference_as_percent_of_the_mean_size": 15.2, "mean_absolute_difference_in_changes_between_members_as_percent_of_their_mean_size": 10.6}}}, {"quantity": "the mean surface stress, in N/m", "methods_and_checks": ["Single points, in VASP unless another code is named, on r²SCAN+rVV10 structures that the learned potential PET-MAD searched, at 0 K with static nuclei. One-shot HSE06 is HSE06's energy and levels on r²SCAN+rVV10's orbitals, without self-consistency. It hasn't been checked against measurements. A search with twice the effort, from another seed, found a lower form, by over 0.02 J/m², in 3 of 34 films with an ending or moved ions that keep their phase. The largest gain was 0.09 J/m², or 8% of their mean surface energy. The records give the forms so found, but a film with no such start may have missed as much."], "members": [{"member": "Al2O3", "r²SCAN+rVV10": -0.54}, {"member": "Ga2O3", "r²SCAN+rVV10": -0.02}]}]}